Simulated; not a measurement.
{"formula": "Th2SbN2", "space_group": "I4/mmm", "property": "Bader charges", "method": {"name": "r²SCAN, with Bader's analysis of the density", "program": "our DFT code", "known_error": "In our tests on over 100 crystals, our DFT code's and VASP's mean charges of an element differed by 0.01 e in the median, and by about 0.3 e at most, in perchlorates, where our DFT code's match a calculation with all the electrons."}, "notes": ["A Bader charge is not an oxidation state: in a salt it's usually smaller, and in an alloy it also counts how the atoms share the space.", "Our own script averages the atoms' charges, and gives any maximum of the density on a bond between two like atoms of a non-metal or metalloid to those atoms.", "Electrons between the atoms, as in an electride, count as an atom's unless the density has a maximum there.", "The values leave out spin–orbit coupling."], "values": {"mean_charges_e": {"Th": 2.32, "Sb": -1.19, "N": -1.72}, "mean_basin_volumes_Å3": {"Th": 21.4, "Sb": 43.3, "N": 14.0}}, "structure": {"cell": {"a": 4.051, "c": 13.897}, "sites": [["Th", "4e", 0, 0, 0.3333], ["Sb", "2a", 0, 0, 0], ["N", "4d", 0, 0.5, 0.25]], "relaxed_in": "r²SCAN", "starting_structure": "a measured one from the Crystallography Open Database"}, "ground_state": {"method": "r²SCAN", "program": "our DFT code", "energy_above_hull_meV_per_atom": 0, "magnetic_order": "none"}, "run_times": {"this_property": ["Our DFT code, r²SCAN single point with Bader charges (5 atoms, 800 k-points): 11 s on 4 vCPUs (AMD EPYC)."]}}